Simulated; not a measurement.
{"formula": "CaAgBiF6", "space_group": "P4_2nm", "property": "large polarons", "method": {"name": "r²SCAN, by Fröhlich's model and Feynman's solution of it, from the band masses, the Born charges and the vibrations at Γ", "program": "dft", "known_error": "In our tests on six simple semiconductors and halides, the electrons' coupling lay within 20% of the value that follows from measurements in five (listed by Devreese, arXiv:cond-mat/0004497) and was half of it in CuCl (whose measured phonon we took from memory), and holes, edges of d or f bands and compounds of Pb, Bi or Po weren't tested."}, "notes": ["Spin–orbit coupling is left out. Where an edge is made of the levels of Bi, other than s levels, it can change that carrier's mass severalfold, and the other values change with the mass.", "Masses are in electron masses, at the polar phonons' energy from each band edge, and α is the Fröhlich coupling. The model leaves out short-range forces, which can trap a carrier whatever its α.", "Here k is in the reciprocal vectors of the cell that is given.", "The remaining notes are on the crystal's structure and ground state.", "r²SCAN puts Cu's and Ag's filled d levels too high, so such a compound's gap is typically 1 to 2 eV too narrow, and can close.", "With spin–orbit coupling a gap in r²SCAN is usually too narrow, so it needn't be nearer the real one than the gap without."], "caution": "Some of these results are doubtful; see the notes after them.", "structure": {"cell": {"a": 5.298, "c": 11.082}, "sites": [["Ag", "2a", 0, 0, 0], ["Ca", "2a", 0, 0, 0.3338], ["Bi", "2a", 0, 0, 0.6653], ["F", "4c", 0.1846, 0.1846, 0.4969], ["F", "4c", 0.1998, 0.1998, 0.1816], ["F", "4c", 0.1999, 0.1999, 0.8156]], "relaxed_in": "r²SCAN", "starting_structure": "a calculated one from the Alexandria database"}, "values": {"electron_frohlich_coupling": null, "electron_polaron_binding_meV": null, "electron_polaron_mass_m_e": null, "hole_frohlich_coupling": null, "hole_polaron_binding_meV": null, "hole_polaron_mass_m_e": null, "mean_longitudinal_polar_phonon_meV": null}, "ground_state": {"method": "r²SCAN", "program": "dft", "energy_above_hull_meV_per_atom": 88, "magnetic_order": "none"}, "notes_on_the_results": {"notes": ["A vibration at Γ is imaginary, at 40i cm⁻¹, so the crystal would distort. That vibration's kinetic energy is 53% F and 40% Bi.", "ε∞ is 2.53. What follows is for the undistorted crystal, and leaves out any vibration that stays imaginary with the long wave's own field. By the others, 1/ε∞ − 1/ε₀, as a mean over directions, is 0.285. The longitudinal polar modes that screen most lie between 19 and 58 meV. One mean stands for them only roughly. Of all this, only ε∞ counts as a value.", "Electrons, at a point near k = (0.5, 0.04, 0.47): the conductivity mass is 2.0, and α uses ⟨√m⟩² = 2.5, over 2 bands. Summed over the polar modes, α is 8.16, and with a mean phonon of 44 meV the length √(ħ/2mω) is 5.9 Å. The polaron is bound by 439 meV, and its mass is 86. The bands' mixing, which is left out, would make the polaron heavier. By direction and band, the masses run from about 0.79 to 9.2 or more, so one mass stands for them only roughly. The polaron's binding and mass are unsure, since so strongly coupled a carrier may well trap itself and hop, which a large polaron's model doesn't describe. Another valley at Γ, 0.12 eV further from the gap, is left out. None of these numbers for the electrons counts as a value, since the crystal would distort.", "Holes, at a point near k = (0.29, 0.29, 0): the conductivity mass is 8.7, and α uses ⟨√m⟩² = 13. Summed over the polar modes, α is 18.28, and with a mean phonon of 44 meV the length √(ħ/2mω) is 2.6 Å. The polaron is bound by 1690 meV, and its mass is 160000. With the band's anisotropy, the coupling is taken to add to the polaron's mass as α = 31.48 would in a round band. By direction and band, the masses run from about 2.7 to 41 or more, so one mass stands for them only roughly. The polaron's binding and mass are unsure, since so strongly coupled a carrier may well trap itself and hop, which a large polaron's model doesn't describe. None of these numbers for the holes counts as a value, since the crystal would distort, and since in r²SCAN another valley at a point near k = (0.3, 0.3, 0.5), or a flat stretch of the band, lies within 0.05 eV of their edge, and the model leaves that out."]}, "run_times": {"this_property": ["r²SCAN DFPT Γ-point phonons, permittivity and Born charges with their ground state (18 atoms, 32 k-points, further k-points of its own for the field's response): 32 s on 16 vCPUs (AMD EPYC).", "r²SCAN single point with band energies, 2 runs (18 atoms, 32 k-points): 14 s (bands at 91 k-points) and 24 s (bands at 204 k-points) on 16 vCPUs (AMD EPYC).", "r²SCAN single point with band energies, 6 runs (18 atoms, 32 k-points): from 7 s to 25 s (both of those: bands at 10 k-points) on 4 vCPUs, summing to 77 s.", "Together these used 24 vCPU-minutes."]}}